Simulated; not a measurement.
{"formula": "NpP2O6F2", "space_group": "C2/m", "property": "one free layer's structure and bands, and the energy to peel it off the crystal", "method": {"name": "r²SCAN+rVV10, with HSE06 for the gap that is marked so", "program": "dft", "known_error": "Layers with moments or a Hubbard U are all but untested against measurement, and in our tests of r²SCAN+rVV10 on others its exfoliation energies lay within the wide scatter of measurements for three crystals and 35% under the one measurement for a fourth, the gaps of 11 monolayers were on average a fifth narrower than tunnelling spectra give on a substrate (which itself narrows them), and the ionisation energies of three dichalcogenides were within 0.15 eV of the usual values on a substrate, so that with the narrow gaps their affinities came out 0.4 to 0.6 eV too large, while wide-gap BN's ionisation energy was 1.5 eV too small. Those tests were all without HSE06."}, "notes": ["The f electrons may fill other orbitals in each run in HSE06 or with spin–orbit coupling, which isn't checked, so those gaps are less sure.", "The layer's other figures leave out spin–orbit coupling.", "The free layer keeps the order of spins that it has within the crystal, though the crystal as a whole is antiferromagnetic, and no other was tried.", "The shortest contact between the crystal's layers is O–F.", "The layer was relaxed with about 14 Å of vacuum between its images, keeping its symmetry, and wasn't tested for distortions or unstable vibrations. Its cell is converged to about 0.3% by its stress, with any steps made between relaxations in fixed cells.", "The space group and the ground state are the bulk crystal's, as are the sizes of the errors in the later notes, though their warnings about the method hold for the layer too.", "The remaining notes are on the crystal's structure and ground state.", "A partly filled 5f shell has several states in r²SCAN, and a calculation can end in one that is up to 0.1 eV per atom above the lowest, with another gap and another ranking of the magnetic orders. An order of the 5f electrons can distort a crystal far more here than it really does: in our tests it strained a cubic one by 3.5%.", "The ground state's moments on neptunium are the spins alone, without the orbital moments that spin–orbit coupling brings. The real moments on neptunium, and their order, may be quite different, or they may vanish.", "r²SCAN puts the filled 5f levels of neptunium too high and the empty ones too low, so the real gap may be much wider than r²SCAN's, as it was by 1.5 to 2 eV in our tests of three dioxides.", "With spin–orbit coupling a gap in r²SCAN+rVV10 is usually too narrow, so it needn't be nearer the real one than the gap without.", "r²SCAN+rVV10 can choose the wrong magnetic order, or give one to a crystal that really has none."], "caution": "Some of these results are doubtful; see the notes after them.", "values": {"exfoliation_energy_meV_per_Å2": 18.1, "exfoliation_energy_meV_per_atom": 47, "layer_band_gap_eV": 1.6, "layer_gap_is_direct": false, "layer_least_direct_gap_within_one_spin_eV": 1.76, "layer_valence_top_at": "Γ", "layer_conduction_bottom_at": "M", "layer_band_gap_hse06_eV": 3.71, "layer_band_gap_with_spin_orbit_eV": 1.49, "layer_ionisation_energy_eV": 6.77, "layer_electron_affinity_eV": 5.16, "layer_magnetic_order": "ferromagnetic", "layer_net_moment_μB_per_formula_unit": 3.0, "layer_thickness_between_outermost_nuclei_Å": 6.38, "layer_strain_when_freed_percent": {"least": -1.1, "greatest": -0.2}, "layer_spacing_in_the_crystal_Å": 5.33, "shortest_contact_between_layers_Å": 2.98}, "structure": {"free_layer": {"layer_group_in_its_standard_setting": "c2/m11", "cell": {"a": 5.684, "b": 5.684, "gamma": 120.02}, "columns": ["element", "x", "y", "height_Å", "moment_within_its_sphere_μB"], "atoms": [["Np", 0.0, 0.0, 0.0, 2.6], ["P", 0.6746, 0.3254, -1.659, 0.0], ["P", 0.3254, 0.6746, 1.659, 0.0], ["O", 0.8267, 0.1733, -1.431, -0.01], ["O", 0.3847, 0.1713, -1.159, 0.0], ["O", 0.8287, 0.6153, -1.159, 0.0], ["O", 0.1713, 0.3847, 1.159, 0.0], ["O", 0.6153, 0.8287, 1.159, 0.0], ["O", 0.1733, 0.8267, 1.431, -0.01], ["F", 0.6558, 0.3442, -3.19, 0.0], ["F", 0.3442, 0.6558, 3.19, 0.0]], "relaxed_in": "r²SCAN+rVV10"}, "bulk_crystal": {"cell": {"a": 9.867, "b": 5.745, "c": 5.333, "beta": 90.56}, "sites": [["Np", "2a", 0, 0, 0], ["P", "4i", 0.3259, 0, 0.3003], ["O", "4i", 0.173, 0, 0.2721], ["O", "8j", 0.1092, 0.2795, 0.7955], ["F", "4i", 0.3523, 0, 0.5881]], "relaxed_in": "r²SCAN+rVV10", "starting_structure": "a calculated one, made by putting other elements into a structure from the Materials Project or the Crystallography Open Database and relaxing it with the learned potential PET-OMat"}}, "ground_state": {"method": "r²SCAN+rVV10", "program": "dft", "energy_above_hull_meV_per_atom": 0, "magnetic_order": "antiferromagnetic"}, "notes_on_the_results": {"notes": ["Where the edges lie is less sure than the gap, since other valleys may come close.", "In HSE06, by the DFT code, at the same positions and without spin–orbit coupling, the layer's gap is 3.71 eV. The crystal's gap in HSE06 is 3.66 eV.", "In the DFT code's r²SCAN+rVV10, the layer's gap is 1.49 eV with spin–orbit coupling and 1.60 eV without. The run with the coupling was started with the spins along the layer's normal.", "The layer keeps about the crystal's gap, which suggests that its f electrons fill the same orbitals. If they don't, the exfoliation energy may be far off.", "The remaining notes are on the crystal's structure and ground state.", "The crystal's relaxation began in space group P-3m1 with 11 atoms in the primitive cell, and didn't keep that symmetry."]}, "run_times": {"this_property": ["r²SCAN+rVV10 single point, 7 runs (22 atoms, 48 k-points, spin-polarised): 56 s to 4.8 min each on 16 vCPUs, summing to 14 min.", "r²SCAN+rVV10 single point, 2 runs (11 atoms, 16 k-points, spin-polarised, cell with vacuum): 38 to 56 s each on 4 vCPUs (AMD EPYC).", "r²SCAN+rVV10 relaxation in a fixed cell, 4 runs (11 atoms, 16 k-points, spin-polarised, cell with vacuum): from 51 s (5 steps) to 1.9 min (10 steps) on 16 vCPUs (AMD EPYC), summing to 5.9 min.", "r²SCAN+rVV10 single point with band energies, 5 runs (11 atoms, spin-polarised, cell with vacuum): from 21 s to 35 s (both of those: 16 k-points, bands at 64 k-points) on 16 vCPUs, summing to 2.3 min.", "HSE06 single point with band energies, 3 runs (spin-polarised): from 4.2 min (22 atoms, 30 k-points, bands at 4 k-points) to 14 min (11 atoms, 15 k-points, bands at 6 k-points, cell with vacuum) on 16 vCPUs, summing to 23 min.", "HSE06 single point with band energies (11 atoms, 15 k-points, bands at 6 k-points, spin-polarised, cell with vacuum): 4.3 min on 32 vCPUs (Intel Xeon).", "PBEsol+U single point, 6 runs (9 k-points, spin-polarised): from 8 s (22 atoms) to 52 s (11 atoms, cell with vacuum) on 4 vCPUs, summing to 2.5 min.", "PBEsol+U search for the lowest filling of the orbitals, 2 runs (9 k-points, spin-polarised, light settings): 85 s (22 atoms) and 2.0 min (11 atoms, cell with vacuum) on 4 vCPUs (AMD EPYC).", "r²SCAN+rVV10+SOC single point with band energies, 2 runs (11 atoms, 12 k-points, cell with vacuum): 71 s (bands at 13 k-points) and 93 s (with a search for the band edges over many further k-points) on 16 vCPUs.", "Together these used 16 vCPU-hours."]}}